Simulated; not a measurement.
{"formula": "BaTi5O11", "space_group": "P2_1/c", "property": "point defect", "of": {"defect": "Nd on Ba's site"}, "method": {"name": "r²SCAN supercell at one k-point, searched from several starting structures in PBEsol, relaxed in VASP, given its energies by single points in our DFT code, corrected for its size, and set against HSE06's band edges, with VASP's changes of energy in a larger supercell of 272 atoms, with the 4f electrons of Nd held in the core, as many as Nd³⁺ has", "program": "VASP 6.6.1 for the supercells' structures, with our DFT code for their energies, our DFT code for the band edges and the permittivity, and pydefect 0.10.1 for the correction", "known_error": "This sort of defect wasn't checked systematically, but donors' levels deeper than 0.1 eV were 0.4 eV from measured ones on average, and anion vacancies' 0.6 eV; any level at which the 4f shell of Nd gains or loses an electron is missing, and so is any charge that needs one; formation energies were 0.5 eV off for Schottky and Frenkel pairs, nearly all in halides, and a like calculation of neutral oxygen vacancies was 0.8 eV off; those tests had no larger supercell. All those tests but the oxygen vacancies' had VASP's energies for the supercells, and not our DFT code's. The cells weren't relaxed again in our DFT code, which would usually change the energies only slightly."}, "notes": ["Charges from +1 to −1 were calculated, in a supercell of 136 atoms whose images lie 9.9 Å apart. There, at one mean-value k-point, away from Γ, VASP relaxed 23 defect structures with PBEsol, and then, with r²SCAN, the best at each charge that the defect held. A relaxation stops, often at its first step in the second functional, once it is predicted to gain under 4 meV more in the first or 8 meV in the second, and that gain is counted. One that runs out of steps may have up to 50 meV left. The size correction (after Kumagai and Oba) uses a static permittivity of 41 to 60 by axis.", "Only the nearest neighbours are listed, so longer bonds may be left out. In such a compound of Ti, HSE06's gap may be too wide as well as too narrow, and the levels' depths err with it. The edges' error also passes into the formation energies of charged states, and of those with a shallow or localised carrier.", "The remaining notes are on the crystal's structure and ground state.", "In a wide-gap oxide of Ti, V, Nb, Ta, Mo or W, the gap in r²SCAN is typically 0 to 15% below the measured edge of absorption, by our tests."], "caution": "Some of these results are doubtful; see the notes after them.", "structure": {"cell": {"a": 7.545, "b": 14.091, "c": 9.939, "beta": 130.28}, "sites": [["Ba", "4e", 0.0344, 0.0823, 0.2346], ["Ti", "4e", 0.0239, 0.661, 0.6559], ["Ti", "4e", 0.2395, 0.1758, 0.6894], ["Ti", "4e", 0.295, 0.6611, 0.0512], ["Ti", "4e", 0.4764, 0.5095, 0.7314], ["Ti", "4e", 0.4906, 0.1743, 0.07], ["O", "4e", 0.0195, 0.6037, 0.84], ["O", "4e", 0.0123, 0.7477, 0.0063], ["O", "4e", 0.2114, 0.5716, 0.6713], ["O", "4e", 0.2346, 0.2394, 0.8709], ["O", "4e", 0.2474, 0.0871, 0.0254], ["O", "4e", 0.2666, 0.7412, 0.8749], ["O", "4e", 0.2809, 0.0833, 0.5835], ["O", "4e", 0.2991, 0.5909, 0.2281], ["O", "4e", 0.4799, 0.2412, 0.2428], ["O", "4e", 0.4988, 0.0979, 0.9119], ["O", "4e", 0.5063, 0.5745, 0.1065]], "relaxed_in": "r²SCAN", "starting_structure": "a measured one from the Crystallography Open Database"}, "values": {"host_band_gap_eV": 4.29, "stable_charges": [1], "further_charges_may_be_stable": true, "transition_levels": [], "formation_energy_with_fermi_level_at_valence_band_top_eV": {"+1": -3.02}, "formation_energy_with_fermi_level_in_mid_gap_eV": -0.88, "growth_for_these_energies": {"favours_the_defect": "most", "chemical_potentials_from_elements_at_0_K_eV": {"Nd": -4.22, "Ba": -3.65}, "in_equilibrium_with": ["solid TiO₂ from the Materials Project", "solid Ba₂Ti₉O₂₀ from the Materials Project", "solid Ba₃Ti₂₀O₄₀ from the Materials Project", "solid Nd₂Ti₄O₁₁ from the Materials Project"]}}, "ground_state": {"method": "r²SCAN", "program": "our DFT code", "energy_above_hull_meV_per_atom": 1, "magnetic_order": "none"}, "notes_on_the_results": {"notes": ["Aligned by the mean electrostatic potential, HSE06's valence-band top lies 0.66 eV below r²SCAN's, and its conduction-band bottom 0.51 eV above r²SCAN's, whose gap is 3.12 eV with the supercell's settings. Unless it is said below, a deep level stays put while those edges move, so its depth changes by that edge's shift.", "The formation energies and levels are from single points in our DFT code with r²SCAN, at the same k-point, on the structures that VASP relaxed: the perfect cell's and the defect's at a charge of +1, and also as the trapped electron distorts it. The elements' energies are our DFT code's too, as the chemical potentials are. The structures, the spins, the orbitals that decide which states count, the changes in the larger supercell and the relaxation that follows a capture are VASP's. So are r²SCAN's own gap and band edges above, and the energy by which the perfect crystal traps a carrier, which therefore compares only roughly with the energies here. Our DFT code holds the 4f electrons of Nd in the core too, with an f projector that was set by agreement with VASP.", "With r²SCAN, VASP also relaxed the states that are stable or nearly so in a larger supercell, of 272 atoms whose images lie 15.3 Å apart, and corrected them likewise. That changed their energies by 0.00 eV at +1 and 0.00 eV at 0 with the electron trapped. The results include those changes, while the structures, the relaxation that follows a capture and any other state's energy are the first cell's. Counting from the valence-band top, the first cell alone gave (+1/0) at 3.90 eV. Not all of that is settled.", "It isn't known whether the defect can turn negative.", "At a charge of +1, it has 7 O at 2.24 to 3.27 Å, where Ba had 11 O at 2.67 to 3.24 Å (of which 4 O are now 3.43 to 3.71 Å away), and lies 0.6 Å off the site. At a charge of 0 the defect has the localised electron. It is shared by two Ti, which close from 2.97 to 2.83 Å and hold 46% and 23% of its orbital.", "These energies put the crystal 1 meV per atom above its competing phases of other formulas, which is within the functional's error, so it is taken as level with them, which narrows the chemical potentials' range or fixes them.", "The following capture's numbers are only for information, and aren't settled, since the energy of one of its two charges isn't. At a charge of 0 the defect can capture a hole from the valence-band top, which frees 3.90 eV. The atoms then move, by 1.5 amu^½ Å in mass-weighted distance, and give 0.65 eV to phonons, so the emission peaks at 3.24 eV. Of that relaxation, 0.24 eV is the correction for the cell's size, mostly for the ions' polarisation beyond it. The motion and its forces are only those within the cell. By the forces that set off that motion, the phonons' mean energy is 79 meV, and so the Huang–Rhys factor is 8.3. That makes the band 0.54 eV wide at half its height in the cold, and 0.56 eV at 300 K. The two states' parabolas cross 4.0 eV up, which is the classical barrier to capture without light. Any error in HSE06's gap passes into these energies.", "The 4f electrons of Nd are held in the core, so any band edge, level or trapping that they would bring is left out. At a charge of −1 the extra electrons spread widely from each of the search's usual starting structures that settled in PBEsol, whose conduction band lies too low. So four distorted starting structures were relaxed again at a k-point where that band lies 0.13 eV higher. None gave a settled structure with those electrons localised in the gap. A DX centre isn't ruled out.", "An electron traps itself beside it by 0.41 eV, and in the perfect crystal by 0.36 eV, both by VASP, so the defect hardly binds it, and the energy and levels at a charge of 0 aren't counted.", "These numbers aren't settled, and are only for information. With the Fermi level at the valence-band top, the formation energy came out at 0.88 eV at a charge of 0. A localised carrier's energy is from an orbital of the distorted cell without it, and moves with its band edge from r²SCAN to HSE06. Counted from the valence-band top, the runs put the level (+1/0) at 3.90 eV.", "O₂ is taken as no richer than at 1000 K and 1 bar, and all else is at 0 K. With the Fermi level less than 3.02 eV above the valence-band top its energy is below zero, so it would form until it had pushed the Fermi level back."]}, "run_times": {"this_property": ["Our DFT code, r²SCAN single point, 2 runs: 27 s (68 atoms, 12 k-points) and 2.5 min (136 atoms, 1 k-point) on 4 vCPUs (Intel Xeon).", "Our DFT code, r²SCAN single point, 2 runs (136 atoms, 1 k-point, charged cell): 26 to 30 s each on 16 vCPUs (Intel Xeon).", "Our DFT code, HSE06 single point with band energies (68 atoms, 8 k-points, bands at 4 k-points): 9.8 min on 32 vCPUs (Intel Xeon).", "Our DFT code, r²SCAN single point with band energies, 2 runs (68 atoms, 24 k-points): 56 s (bands at 4 k-points) and 91 s (bands at 12 k-points) on 4 vCPUs.", "Our DFT code, r²SCAN DFPT Γ-point phonons, permittivity and Born charges with their ground state (68 atoms, 12 k-points, further k-points of its own for the field's response): 8.8 min on 16 vCPUs (AMD EPYC).", "pydefect, finite-size charge corrections, 33 runs: 2 to 12 s each on 4 vCPUs (AMD EPYC), summing to 2.0 min.", "Its runs, timed or not, include those on the perfect crystal, and any on an element, but not those behind its hull of competing phases."]}}